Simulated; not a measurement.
{"formula": "RbTl2F8", "space_group": "C2/m", "property": "relaxed structure and formation energy", "method": {"name": "r²SCAN", "program": "our DFT code", "known_error": "On oxides and halides in our tests, it missed measured formation enthalpies by 0.07 eV per atom and volumes by 1% on average. Its competing phases and elements may have used any of our builds. Put on one zero, their energies agreed within 0.13 meV per atom in nine of ten, but about one magnetic run in fifty ended in another state."}, "notes": ["The values with spin–orbit coupling rest on a further run, with no atom moved and the spins started along c. All the others leave it out. In our tests on six compounds, our DFT code and VASP differed by 0.01 eV per atom on average in the coupling's effect on the formation energy.", "The hull is built from a list of measured and predicted phases of these elements, in the same method. Most of those were relaxed by a learned potential and then loosely by DFT, which in a few left the potential's cell as it was.", "Without spin–orbit coupling, which lowers free atoms of Tl, Pb, Bi and Po, the cohesive energy is too high.", "A label such as F1 counts that element's sites, in the structure's order.", "The formation energy is relative to bcc Rb, hcp Tl and F₂ molecules.", "Our list of phases has no other structure of this formula, so none was compared.", "Where the moments lie on non-metals, the gap in r²SCAN can be far narrower than a hybrid functional's.", "r²SCAN can choose the wrong magnetic order, or give one to a crystal that really has none."], "caution": "Some of these results are doubtful; see the notes after them.", "values": {"formation_energy_eV_per_atom": -2.049, "energy_above_hull_meV_per_atom": 6, "cohesive_energy_eV_per_atom": 3.13, "band_gap_eV": 1.47, "gap_is_direct": false, "least_direct_gap_eV": 1.56, "density_g_per_cm3": 6.69, "volume_Å3_per_atom": 14.59, "magnetic_order": "ferromagnetic", "kind_of_order_is_decided_in_this_method": false, "net_moment_μB_per_formula_unit": 1.0, "formation_energy_with_spin_orbit_eV_per_atom": -2.024, "band_gap_with_spin_orbit_eV": 1.44, "dimensions_of_bonding": 3, "is_polar": false, "nearest_neighbours_Å": {"F–F": 1.94, "Tl–F": 2.14, "Rb–F": 2.92}, "neighbours": {"Rb": "12 F at 2.92 to 3.08 Å [RbF₁₂ cuboctahedron]", "Tl": "8 F at 2.14 to 2.48 Å", "F1": "2 Tl at 2.19 Å (151° apart) and 1 Rb at 2.92 Å", "F2": "1 F at 1.94 Å, 2 Tl at 2.48 Å and 1 Rb at 3.08 Å", "F3": "2 Tl at 2.14 and 2.34 Å (109° apart) and 2 Rb at 2.94 and 2.96 Å"}, "shortest_distances_of_other_pairs_Å": {"Tl–Tl": 3.65}, "lowest_mixture_of_other_formulas": [{"formula": "RbTl2F7", "space_group": "Cmmm", "share_of_atoms": 0.909, "formation_energy_eV_per_atom": -2.255, "structure_is_from": "OQMD"}, {"formula": "F2", "space_group": "C2/c", "share_of_atoms": 0.091, "formation_energy_eV_per_atom": -0.048, "structure_is_from": "the Materials Project"}], "energy_above_that_mixture_meV_per_atom": 6}, "structure": {"cell": {"a": 6.776, "b": 11.201, "c": 4.24, "beta": 94.33}, "sites": [["Rb", "2a", 0, 0, 0], ["Tl", "4h", 0, 0.31, 0.5], ["F", "4g", 0, 0.2604, 0], ["F", "4i", 0.4455, 0, 0.205], ["F", "8j", 0.1974, 0.1385, 0.5275]], "relaxed_in": "r²SCAN", "before_relaxation": {"source": "a calculated one from the Alexandria database", "space_group": "C2/m", "cell": {"a": 6.871, "b": 11.537, "c": 4.292, "beta": 93.62}, "sites": [["Rb", "2a", 0, 0, 0], ["Tl", "4h", 0, 0.3105, 0.5], ["F", "4g", 0, 0.2613, 0], ["F", "4i", 0.446, 0, 0.2094], ["F", "8j", 0.1971, 0.1397, 0.5245]]}}, "notes_on_the_results": {"notes": ["DFT reaches this structure both by itself and after a learned potential has taken the relaxation's first steps. No distortion of lower symmetry was looked for, except any that an order of spins or orbitals brings, so the crystal may be unstable against one.", "The lowest orders that were compared lie within 1 meV per magnetic atom of each other, so in this method the crystal would order only below about 10 K, if at all, unless other pairs of spins couple more strongly.", "Through its 8 F, Tl shares edges with 3 Tl, and corners with 2 Tl. That count leaves out Rb.", "The magnetic order is undecided, since the lowest states are too close to rank with confidence.", "The band gap is indirect, from the zone-boundary point k = (0.5, 0.5, −0.5) to the zone-boundary point k = (0, 1, 0.5). Both edges of the gap belong to the minority spin. The least direct gap within one spin lies at the zone-boundary point k = (0.5, 0.5, −0.5). Here k is in the reciprocal axes of the conventional cell."]}, "run_times": {"relaxation_and_ground_state": ["The learned potential PET-MAD, first guess at the structure, which DFT may not use (11 atoms): 10 s on 4 vCPUs (Intel Xeon).", "Our DFT code, r²SCAN single point, 15 runs: from 5 s (11 atoms, 45 k-points, light settings) to 24 s (11 atoms, 60 k-points, spin-polarised) on 4 vCPUs (Intel Xeon), summing to 2.8 min.", "Our DFT code, r²SCAN single point, 6 runs (spin-polarised): from 4 s (22 atoms, 24 k-points, light settings) to 35 s (22 atoms, 120 k-points) on 16 vCPUs (Intel Xeon), summing to 81 s.", "Our DFT code, r²SCAN relaxation, 2 runs (11 atoms, spin-polarised): 12 s (45 k-points, 6 steps) and 22 s (120 k-points, 10 steps) on 16 vCPUs (Intel Xeon).", "Our DFT code, r²SCAN single point (11 atoms, 45 k-points, spin-polarised, light settings): 35 s on 4 vCPUs (Intel Xeon).", "Our DFT code, r²SCAN single point with band energies, 3 runs (11 atoms, 240 k-points, spin-polarised): from 16 s (bands at 39 k-points) to 26 s (bands at 130 k-points) on 16 vCPUs (Intel Xeon), summing to 60 s.", "Our DFT code, r²SCAN single point with band energies (11 atoms, 45 k-points, bands at 19 k-points, spin-polarised): 10 s on 4 vCPUs (Intel Xeon).", "Our DFT code, r²SCAN+SOC single point with band energies (11 atoms, 45 k-points, bands at 19 k-points): 13 s on 16 vCPUs (Intel Xeon).", "Together these used 65 vCPU-minutes."]}}